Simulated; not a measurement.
{"material": "In₀.₀₆₂₅Al₀.₈₇₅Ga₀.₀₆₂₅N/In₀.₁₈₇₅Al₀.₃₇₅Ga₀.₄₃₇₅N on GaN(0001)", "family": "junctions of wurtzite nitrides and oxides", "design": {"substrate": "GaN", "face": "0001", "first": "In0.0625Al0.875Ga0.0625N", "second": "In0.1875Al0.375Ga0.4375N"}, "junction": "In₀.₀₆₂₅Al₀.₈₇₅Ga₀.₀₆₂₅N/In₀.₁₈₇₅Al₀.₃₇₅Ga₀.₄₃₇₅N on GaN(0001)", "substrate": "GaN", "face": "0001", "method": "VASP. Each layer is strained to the substrate's lattice and relaxed in r²SCAN+rVV10. Its band edges are HSE06's, plus the shift that spin–orbit coupling gives the valence edge in r²SCAN. A superlattice of the two, relaxed in r²SCAN, lines them up. An alloy's conduction edge is the centre of its lowest unfolded valley.", "check_against_measurements": {"summary": "Against ten measured wurtzite junctions, all with GaN or ZnO as one side, changes in the barrier for holes were worse than predicting none. That comes from ScAlN on GaN, which missed a second-hand value (Jin et al., 2020, as quoted by Lonergan et al., 2026) by 0.79 eV. Our DFT code gives the same barrier within 0.01, and the cause is unchecked. Scandium was left out of these rules after that was seen. The other nine missed by 0.07 on average, where their measured barriers average only 0.11 and none is over 0.25, so they miss the bar too. Of four barriers for electrons, two came out at about half the measured value, and one at over twice it. Larger barriers are unchecked, and the gaps weren't scored.", "properties": {"barrier for electrons": {"bar": "missed, with only four measured junctions against the six needed, which were 0.18 eV off on barriers that average 0.33", "least_change_taken_as_resolved": "0.35 eV"}, "barrier for holes": {"bar": "missed, with an error in a change of 0.25 eV, or 0.09 without one junction with scandium, where predicting no change has 0.17 and the bar is half of that", "least_change_taken_as_resolved": "0.35 eV"}}, "failed": {"barrier for holes, counting one junction with scandium, which was then left out of the family": "an error in a change of 0.25 eV, against a bar of 0.09 and 0.17 for predicting no change"}}, "limits": "The atoms are at rest and the interfaces abrupt. Each layer is taken as coherent and uniform, whether or not it could be grown so. This method's gaps are mostly too small, by up to about 0.3 eV in cubic III–V compounds, 0.5 in cubic II–VI ones and 0.9 in ZnO, so it can close a narrow gap that is really open. On this polar face the layers' polarisation gives them fields. The barriers are the steps at the interfaces, without those. An alloy's small cell can split its top valence bands without any strain, which lifts its valence edge. The small cell also mixes the valleys, so the conduction edge can lie 0.3 eV above the cell's lowest level, and is then uncertain by about 0.1. The line-up is the mean over two cuts of the alloy's cell, of which the first is shown.", "definition": "A barrier is the step in energy that a carrier meets in passing from the first layer into the second, as the mean of the superlattice's two interfaces. For electrons it is the second layer's conduction edge less the first's, and for holes the first layer's valence edge less the second's.", "barriers_eV": {"HSE06": {"electrons": -0.98, "holes": -0.426}, "HSE06 with spin–orbit coupling": {"electrons": -0.98, "holes": -0.427}}, "alignment_as_calculated": "of type I, with both carriers in the second layer", "fields_along_0001_in_the_superlattices_layers_MV_per_cm": [5.3, -3.8], "first_layer": {"material": "In0.0625Al0.875Ga0.0625N", "cell": "one special quasirandom structure of 32 atoms", "unstrained_a_by_Vegards_law_A": 3.134, "mean_strain_in_plane_percent": 1.53, "strain_along_growth_axis_percent": -0.75, "mean_tensile_stress_in_plane_GPa": 6.8, "mean_bond_lengths_A": {"Al–N": 1.91, "Ga–N": 1.962, "In–N": 2.098}, "band_gap_eV": {"HSE06": 4.607, "HSE06 with spin–orbit coupling": 4.608}, "HSE06_valleys_above_conduction_edge_eV": {"Γ": [0.0], "U": [1.33, 1.34, 1.33], "K": [1.68], "M": [2.01, 1.97, 2.01]}, "r2SCAN_splitting_of_top_two_valence_bands_by_strain_and_the_cells_low_symmetry_eV": 0.11, "structure_before_relaxing": {"cell_A": [[6.364, 0.0, 0.0], [-3.182, 5.511, 0.0], [0.0, 0.0, 9.969]], "symbols": ["Al", "N", "In", "N", "Al", "N", "Al", "N", "Ga", "N", "Al", "N", "Al", "N", "Al", "N", "Al", "N", "Al", "N", "Al", "N", "Al", "N", "Al", "N", "Al", "N", "Al", "N", "Al", "N"], "positions_A": [[0.0, 1.837, 1.246], [0.0, 1.837, 3.115], [1.591, 0.919, 3.738], [1.591, 0.919, 0.623], [0.0, 1.837, 6.23], [0.0, 1.837, 8.1], [1.591, 0.919, 8.723], [1.591, 0.919, 5.607], [-1.591, 4.593, 1.246], [-1.591, 4.593, 3.115], [0.0, 3.674, 3.738], [0.0, 3.674, 0.623], [-1.591, 4.593, 6.23], [-1.591, 4.593, 8.1], [0.0, 3.674, 8.723], [0.0, 3.674, 5.607], [3.182, 1.837, 1.246], [3.182, 1.837, 3.115], [4.773, 0.919, 3.738], [4.773, 0.919, 0.623], [3.182, 1.837, 6.23], [3.182, 1.837, 8.1], [4.773, 0.919, 8.723], [4.773, 0.919, 5.607], [1.591, 4.593, 1.246], [1.591, 4.593, 3.115], [3.182, 3.674, 3.738], [3.182, 3.674, 0.623], [1.591, 4.593, 6.23], [1.591, 4.593, 8.1], [3.182, 3.674, 8.723], [3.182, 3.674, 5.607]]}, "structure_after_relaxing": {"cell_A": [[6.364, 0.0, 0.0], [-3.182, 5.511, 0.0], [0.0, 0.0, 9.984]], "symbols": ["Al", "N", "In", "N", "Al", "N", "Al", "N", "Ga", "N", "Al", "N", "Al", "N", "Al", "N", "Al", "N", "Al", "N", "Al", "N", "Al", "N", "Al", "N", "Al", "N", "Al", "N", "Al", "N"], "positions_A": [[-0.02, 1.848, 1.179], [-0.128, 1.913, 3.066], [1.591, 0.93, 3.729], [1.591, 0.959, 0.633], [-0.018, 1.844, 6.27], [-0.016, 1.842, 8.163], [1.591, 0.921, 8.693], [1.591, 0.919, 5.861], [-1.591, 4.572, 1.185], [-1.591, 4.446, 3.13], [-0.005, 3.664, 3.723], [0.049, 3.663, 0.608], [-1.591, 4.571, 6.266], [-1.591, 4.577, 8.165], [0.01, 3.677, 8.705], [-0.002, 3.667, 5.647], [3.202, 1.848, 1.179], [3.31, 1.913, 3.066], [4.773, 0.934, 3.709], [4.773, 0.904, 0.626], [3.2, 1.844, 6.27], [3.198, 1.842, 8.163], [4.773, 0.909, 8.715], [4.773, 0.924, 5.636], [1.591, 4.594, 1.222], [1.591, 4.593, 3.152], [3.187, 3.664, 3.723], [3.133, 3.663, 0.608], [1.591, 4.594, 6.206], [1.591, 4.596, 8.111], [3.172, 3.677, 8.705], [3.184, 3.667, 5.647]]}}, "second_layer": {"material": "In0.1875Al0.375Ga0.4375N", "cell": "one special quasirandom structure of 32 atoms", "unstrained_a_by_Vegards_law_A": 3.219, "mean_strain_in_plane_percent": -1.15, "strain_along_growth_axis_percent": 0.83, "mean_tensile_stress_in_plane_GPa": -4.8, "mean_bond_lengths_A": {"Al–N": 1.896, "Ga–N": 1.952, "In–N": 2.095}, "band_gap_eV": {"HSE06": 3.202, "HSE06 with spin–orbit coupling": 3.201}, "HSE06_valleys_above_conduction_edge_eV": {"Γ": [0.0], "U": [2.04, 2.04, 2.04], "K": [2.69], "M": [3.06, 3.0, 2.99]}, "r2SCAN_splitting_of_top_two_valence_bands_by_strain_and_the_cells_low_symmetry_eV": 0.043, "structure_before_relaxing": {"cell_A": [[6.364, 0.0, 0.0], [-3.182, 5.511, 0.0], [0.0, 0.0, 10.476]], "symbols": ["Ga", "N", "Ga", "N", "In", "N", "Al", "N", "Ga", "N", "Ga", "N", "Al", "N", "In", "N", "Al", "N", "In", "N", "Al", "N", "Ga", "N", "Al", "N", "Ga", "N", "Al", "N", "Ga", "N"], "positions_A": [[0.0, 1.837, 1.31], [0.0, 1.837, 3.274], [1.591, 0.919, 3.929], [1.591, 0.919, 0.655], [0.0, 1.837, 6.548], [0.0, 1.837, 8.512], [1.591, 0.919, 9.167], [1.591, 0.919, 5.893], [-1.591, 4.593, 1.31], [-1.591, 4.593, 3.274], [0.0, 3.674, 3.929], [0.0, 3.674, 0.655], [-1.591, 4.593, 6.548], [-1.591, 4.593, 8.512], [0.0, 3.674, 9.167], [0.0, 3.674, 5.893], [3.182, 1.837, 1.31], [3.182, 1.837, 3.274], [4.773, 0.919, 3.929], [4.773, 0.919, 0.655], [3.182, 1.837, 6.548], [3.182, 1.837, 8.512], [4.773, 0.919, 9.167], [4.773, 0.919, 5.893], [1.591, 4.593, 1.31], [1.591, 4.593, 3.274], [3.182, 3.674, 3.929], [3.182, 3.674, 0.655], [1.591, 4.593, 6.548], [1.591, 4.593, 8.512], [3.182, 3.674, 9.167], [3.182, 3.674, 5.893]]}, "structure_after_relaxing": {"cell_A": [[6.364, 0.0, 0.0], [-3.182, 5.511, 0.0], [0.0, 0.0, 10.491]], "symbols": ["Ga", "N", "Ga", "N", "In", "N", "Al", "N", "Ga", "N", "Ga", "N", "Al", "N", "In", "N", "Al", "N", "In", "N", "Al", "N", "Ga", "N", "Al", "N", "Ga", "N", "Al", "N", "Ga", "N"], "positions_A": [[0.026, 1.814, 1.303], [0.099, 1.88, 3.256], [1.624, 0.927, 3.909], [1.639, 0.905, 0.613], [0.027, 1.839, 6.593], [0.023, 1.716, 8.7], [1.593, 0.897, 9.198], [1.734, 0.862, 5.856], [-1.614, 4.592, 1.346], [-1.604, 4.59, 3.299], [0.023, 3.691, 3.902], [0.028, 3.698, 0.839], [-1.592, 4.614, 6.5], [-1.692, 4.7, 8.405], [-0.023, 3.723, 9.228], [0.009, 3.824, 5.879], [3.166, 1.843, 1.254], [3.085, 1.907, 3.129], [4.741, 0.92, 3.929], [4.732, 0.879, 0.714], [3.168, 1.834, 6.592], [3.129, 1.817, 8.518], [4.748, 0.894, 9.213], [4.64, 0.86, 6.033], [1.615, 4.572, 1.321], [1.622, 4.486, 3.189], [3.174, 3.655, 3.943], [3.155, 3.657, 0.638], [1.598, 4.597, 6.548], [1.677, 4.639, 8.425], [3.181, 3.688, 9.146], [3.181, 3.662, 5.942]]}}, "superlattice_before_relaxing": {"cell_A": [[6.364, 0.0, 0.0], [-3.182, 5.511, 0.0], [0.0, 0.0, 30.712]], "symbols": ["Al", "N", "In", "N", "Al", "N", "Al", "N", "Ga", "N", "Al", "N", "Al", "N", "Al", "N", "Al", "N", "Al", "N", "Al", "N", "Al", "N", "Al", "N", "Al", "N", "Al", "N", "Al", "N", "Al", "N", "In", "N", "Ga", "N", "Al", "N", "Al", "N", "Al", "N", "Al", "N", "Al", "N", "Ga", "N", "Ga", "N", "In", "N", "Al", "N", "Ga", "N", "Ga", "N", "Al", "N", "In", "N", "Al", "N", "In", "N", "Al", "N", "Ga", "N", "Al", "N", "Ga", "N", "Al", "N", "Ga", "N", "Ga", "N", "Ga", "N", "Ga", "N", "Ga", "N", "Al", "N", "In", "N", "Al", "N", "Ga", "N"], "positions_A": [[-0.02, 1.848, 1.179], [-0.128, 1.913, 3.066], [1.591, 0.93, 3.729], [1.591, 0.959, 0.633], [-0.018, 1.844, 6.27], [-0.016, 1.842, 8.163], [1.591, 0.921, 8.693], [1.591, 0.919, 5.861], [-1.591, 4.572, 1.185], [-1.591, 4.446, 3.13], [-0.005, 3.664, 3.723], [0.049, 3.663, 0.608], [-1.591, 4.571, 6.266], [-1.591, 4.577, 8.165], [0.01, 3.677, 8.705], [-0.002, 3.667, 5.647], [3.202, 1.848, 1.179], [3.31, 1.913, 3.066], [4.773, 0.934, 3.709], [4.773, 0.904, 0.626], [3.2, 1.844, 6.27], [3.198, 1.842, 8.163], [4.773, 0.909, 8.715], [4.773, 0.924, 5.636], [1.591, 4.594, 1.222], [1.591, 4.593, 3.152], [3.187, 3.664, 3.723], [3.133, 3.663, 0.608], [1.591, 4.594, 6.206], [1.591, 4.596, 8.111], [3.172, 3.677, 8.705], [3.184, 3.667, 5.647], [-0.02, 1.848, 11.163], [-0.128, 1.913, 13.051], [1.591, 0.93, 13.713], [1.591, 0.959, 10.617], [-1.591, 4.572, 11.169], [-1.591, 4.446, 13.114], [-0.005, 3.664, 13.707], [0.049, 3.663, 10.593], [3.202, 1.848, 11.163], [3.31, 1.913, 13.051], [4.773, 0.934, 13.693], [4.773, 0.904, 10.61], [1.591, 4.594, 11.206], [1.591, 4.593, 13.136], [3.187, 3.664, 13.707], [3.133, 3.663, 10.593], [0.026, 1.814, 16.28], [0.099, 1.88, 18.232], [1.624, 0.927, 18.885], [1.639, 0.905, 15.589], [0.027, 1.839, 21.569], [0.023, 1.716, 23.676], [1.593, 0.897, 24.174], [1.734, 0.862, 20.832], [-1.614, 4.592, 16.322], [-1.604, 4.59, 18.275], [0.023, 3.691, 18.878], [0.028, 3.698, 15.815], [-1.592, 4.614, 21.476], [-1.692, 4.7, 23.381], [-0.023, 3.723, 24.204], [0.009, 3.824, 20.855], [3.166, 1.843, 16.23], [3.085, 1.907, 18.106], [4.741, 0.92, 18.905], [4.732, 0.879, 15.691], [3.168, 1.834, 21.568], [3.129, 1.817, 23.494], [4.748, 0.894, 24.189], [4.64, 0.86, 21.009], [1.615, 4.572, 16.297], [1.622, 4.486, 18.165], [3.174, 3.655, 18.92], [3.155, 3.657, 15.615], [1.598, 4.597, 21.524], [1.677, 4.639, 23.401], [3.181, 3.688, 24.122], [3.181, 3.662, 20.918], [0.026, 1.814, 26.77], [0.099, 1.88, 28.723], [1.624, 0.927, 29.376], [1.639, 0.905, 26.08], [-1.614, 4.592, 26.813], [-1.604, 4.59, 28.765], [0.023, 3.691, 29.369], [0.028, 3.698, 26.306], [3.166, 1.843, 26.72], [3.085, 1.907, 28.596], [4.741, 0.92, 29.395], [4.732, 0.879, 26.181], [1.615, 4.572, 26.788], [1.622, 4.486, 28.655], [3.174, 3.655, 29.41], [3.155, 3.657, 26.105]]}, "superlattice_after_relaxing": {"cell_A": [[6.364, 0.0, 0.0], [-3.182, 5.511, 0.0], [0.0, 0.0, 30.712]], "symbols": ["Al", "N", "In", "N", "Al", "N", "Al", "N", "Ga", "N", "Al", "N", "Al", "N", "Al", "N", "Al", "N", "Al", "N", "Al", "N", "Al", "N", "Al", "N", "Al", "N", "Al", "N", "Al", "N", "Al", "N", "In", "N", "Ga", "N", "Al", "N", "Al", "N", "Al", "N", "Al", "N", "Al", "N", "Ga", "N", "Ga", "N", "In", "N", "Al", "N", "Ga", "N", "Ga", "N", "Al", "N", "In", "N", "Al", "N", "In", "N", "Al", "N", "Ga", "N", "Al", "N", "Ga", "N", "Al", "N", "Ga", "N", "Ga", "N", "Ga", "N", "Ga", "N", "Ga", "N", "Al", "N", "In", "N", "Al", "N", "Ga", "N"], "positions_A": [[-0.001, 1.848, 1.221], [-0.111, 1.915, 3.094], [1.596, 0.912, 3.762], [1.606, 0.956, 0.646], [-0.016, 1.843, 6.291], [-0.014, 1.843, 8.173], [1.592, 0.922, 8.718], [1.595, 0.916, 5.879], [-1.578, 4.556, 1.177], [-1.584, 4.435, 3.124], [-0.0, 3.661, 3.755], [0.061, 3.646, 0.585], [-1.587, 4.572, 6.298], [-1.59, 4.578, 8.183], [0.012, 3.676, 8.728], [-0.0, 3.67, 5.665], [3.204, 1.845, 1.236], [3.307, 1.914, 3.104], [4.78, 0.93, 3.723], [4.78, 0.896, 0.768], [3.206, 1.843, 6.29], [3.199, 1.842, 8.172], [4.774, 0.91, 8.734], [4.778, 0.922, 5.644], [1.599, 4.568, 1.252], [1.598, 4.577, 3.171], [3.196, 3.662, 3.756], [3.143, 3.64, 0.598], [1.595, 4.595, 6.231], [1.592, 4.596, 8.124], [3.172, 3.676, 8.726], [3.191, 3.671, 5.666], [-0.023, 1.848, 11.186], [-0.136, 1.911, 13.066], [1.586, 0.927, 13.727], [1.589, 0.961, 10.628], [-1.594, 4.572, 11.184], [-1.596, 4.446, 13.114], [-0.009, 3.669, 13.71], [0.048, 3.661, 10.605], [3.201, 1.848, 11.183], [3.308, 1.911, 13.059], [4.766, 0.935, 13.722], [4.772, 0.905, 10.617], [1.59, 4.597, 11.224], [1.587, 4.599, 13.138], [3.182, 3.666, 13.712], [3.13, 3.662, 10.602], [-0.009, 1.865, 16.307], [0.078, 1.911, 18.256], [1.62, 0.936, 18.845], [1.619, 0.933, 15.835], [0.028, 1.845, 21.543], [0.021, 1.72, 23.66], [1.591, 0.901, 24.145], [1.73, 0.868, 20.808], [-1.601, 4.566, 16.303], [-1.601, 4.585, 18.267], [0.014, 3.709, 18.894], [0.023, 3.697, 15.613], [-1.601, 4.626, 21.457], [-1.7, 4.705, 23.364], [-0.031, 3.727, 24.167], [0.007, 3.838, 20.867], [3.182, 1.867, 16.278], [3.105, 1.925, 18.143], [4.743, 0.905, 18.901], [4.734, 0.908, 15.656], [3.162, 1.843, 21.536], [3.124, 1.823, 23.47], [4.741, 0.9, 24.154], [4.639, 0.865, 21.008], [1.591, 4.579, 16.226], [1.595, 4.485, 18.117], [3.162, 3.677, 18.899], [3.147, 3.657, 15.616], [1.597, 4.606, 21.519], [1.677, 4.641, 23.396], [3.18, 3.688, 24.101], [3.172, 3.678, 20.906], [0.026, 1.805, 26.711], [0.105, 1.861, 28.657], [1.608, 0.926, 29.362], [1.644, 0.899, 26.051], [-1.607, 4.591, 26.786], [-1.589, 4.588, 28.754], [0.036, 3.657, 29.312], [0.026, 3.693, 26.273], [3.166, 1.832, 26.695], [3.088, 1.881, 28.583], [4.764, 0.904, 29.351], [4.729, 0.875, 26.151], [1.612, 4.568, 26.741], [1.619, 4.478, 28.608], [3.172, 3.649, 29.34], [3.159, 3.65, 26.093]]}, "run_times": ["r²SCAN+rVV10 relaxation of a strained layer in VASP, 2 runs (32 atoms): 1,188 to 1,580 s each on 16 vCPUs (AMD EPYC).", "r²SCAN and HSE06 levels of a strained layer in VASP, 2 runs (32 atoms): 694 to 1,500 s each on 16 vCPUs (AMD EPYC).", "r²SCAN levels of a strained layer, without and with spin–orbit coupling, in VASP, 2 runs (32 atoms): 376 to 981 s each on 16 vCPUs (AMD EPYC).", "r²SCAN relaxation of the superlattice in VASP, 2 runs (96 atoms): 1,853 to 2,066 s each on 60 vCPUs (AMD EPYC, Intel Xeon)."]}